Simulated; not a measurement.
{"material": "amorphous MgTiO₃ on Si", "family": "amorphous insulators on silicon, germanium and other cubic channels", "design": {"channel": "Si", "host": "Mg", "guest": "Ti", "share": 0.5, "nitrogen": 0}, "what": "one periodic stack of amorphous MgTiO₃ and Si(001), with two interfaces", "formula": "Mg25Ti25O91Si88", "method": "A stack is periodic, with two abrupt interfaces on Si(001), and has no native oxide, interlayer, hydrogen or fixed charge. The insulator has just enough extra anions to take the electrons of the faces' cut bonds. The insulator was melted and quenched between the faces by the learned potential PET-MAD, with every mass set to 25 u, under restraints that keep the channel whole, its back bonds free of anions, the anions apart and the film unpolarised. Then r²SCAN relaxed it for up to about eight steps at one k-point, with the channel's inner planes held, and lined up the two sides by the potentials at their atoms. The insulator's edges are medians over 6 cells of the glass alone, which PET-MAD quenched and r²SCAN relaxed. They are from PBE0 with 1/ε∞ of exact exchange, in one snapshot of PET-MAD's zero-point and 300 K vibrations. The channel's edges are HSE06's at r²SCAN's lattice, with the valence edge raised as spin–orbit coupling raises r²SCAN's. The code is our DFT code, but for the channel's lattice and spin–orbit shift and the glass's ε∞, which are VASP's.", "check_against_measurements": {"summary": "This method failed its check, against internal photoemission from one group on 12 channels and photoemission from seven groups on silicon. Between channels, a change in the insulator's conduction edge over the channel's valence edge was 0.68 eV off (root mean square), where 0.5 was allowed and predicting no change gives 0.70. A change of insulator was 0.69 eV off for electrons, against 0.64, and 0.87 for holes, against 0.92. Without silica, both were about twice as far off as predicting no change. Against internal photoemission, the conduction edges of insulators other than silica lay 0.5 eV too low on silicon, on average, and 0.5 eV too high on germanium. Barriers for holes were 0.7 eV too high on average, and Al₂O₃'s and HfO₂'s on silicon 0.9 to 2.3 eV too high. Nine of the alloy channels weren't compared, SiGe among them. The channel's gap, which the barrier for electrons subtracts, is unchecked, as are the density, the permittivity and the bonds.", "properties": {}}, "caveats": ["The potential feels no long-range field, and it sets where the ions near the interface end up, and so the interface's dipole. Melting eight pairs again in r²SCAN moved their mean barriers by up to 0.7 eV, and the standard errors leave that out.", "A stack has a gap if r²SCAN gives it over 0.3 eV at its one k-point. The others are averaged in, and the mean is unsound if they are the majority.", "By our own rule, a cell is partly crystallised if its cations' strongest Bragg peak is over half a perfect crystal's. Glassy ones have 0.15 to 0.4 of it, and some lie between.", "The hybrid's gaps of these glasses can miss those of real films by about 2 eV either way. Silica's is 9.9 eV against a measured 8.9 (Afanas'ev and Stesmans, 2000)."], "against_photoemission": "This very pair wasn't compared. In the check's MgO on Si, the insulator's conduction edge over the channel's valence edge is 0.80 eV below one group's measured value, and the barrier for holes is 0.31 eV above what follows from that group's gap of the insulator. In the check's TiO₂ on Si, the barrier for holes is 1.13 eV above one group's measured value. This design may miss by another amount.", "this_stack": {"electron_barrier_ev": 0.202, "hole_barrier_ev": 3.917, "r2scan_gap_at_one_k_point_ev": 0.186}, "mean_of_all_stacks": {"electron_barrier_ev": 0.495, "hole_barrier_ev": 3.624, "percent_with_a_gap": 60.0}, "partly_crystallised": false, "strongest_bragg_peak_of_the_cations": 0.336, "mean_atom_of_the_channel_faces": {"bonds_to_insulator_anions": 2.0, "bonds_to_insulator_cations": 0.0, "bonds_along_the_face": 0.0, "share_with_under_four_bonds": 0.0}, "largest_force_left_ev_angstrom": 0.578, "quench_ps": 14.4, "structure_from_learned_potential": {"lattice_angstrom": [[10.88, 0.0, 0.0], [0.0, 10.88, 0.0], [0.0, 0.0, 31.12]], "sites_fractional": [["Si", 0.0197, 0.0207, 0.4405], ["Si", 0.2321, 0.2275, 0.4381], ["Si", 0.9785, 0.4813, 0.4414], ["Si", 0.2565, 0.7808, 0.4424], ["Si", 0.4785, 0.9759, 0.4351], ["Si", 0.7672, 0.2783, 0.4428], ["Si", 0.5206, 0.5341, 0.4437], ["Si", 0.7255, 0.7385, 0.4331], ["Si", 0.1239, 0.3764, 0.3969], ["Si", 0.3736, 0.1241, 0.3929], ["Si", 0.122, 0.8802, 0.3938], ["Si", 0.3687, 0.6301, 0.3991], ["Si", 0.6253, 0.3851, 0.3979], ["Si", 0.8722, 0.13, 0.3982], ["Si", 0.6175, 0.8734, 0.3898], ["Si", 0.8732, 0.6225, 0.395], ["Si", 0.9988, 0.2498, 0.3516], ["Si", 0.2489, 0.9999, 0.349], ["Si", 0.9994, 0.7496, 0.3512], ["Si", 0.2506, 0.5015, 0.3527], ["Si", 0.5028, 0.2544, 0.3521], ["Si", 0.7515, 0.0033, 0.3513], ["Si", 0.4918, 0.7452, 0.3494], ["Si", 0.7493, 0.4995, 0.3501], ["Si", 0.125, 0.125, 0.3059], ["Si", 0.375, 0.375, 0.3059], ["Si", 0.125, 0.625, 0.3059], ["Si", 0.375, 0.875, 0.3059], ["Si", 0.625, 0.125, 0.3059], ["Si", 0.875, 0.375, 0.3059], ["Si", 0.625, 0.625, 0.3059], ["Si", 0.875, 0.875, 0.3059], ["Si", 0.0, 0.0, 0.2622], ["Si", 0.25, 0.25, 0.2622], ["Si", 0.0, 0.5, 0.2622], ["Si", 0.25, 0.75, 0.2622], ["Si", 0.5, 0.0, 0.2622], ["Si", 0.75, 0.25, 0.2622], ["Si", 0.5, 0.5, 0.2622], ["Si", 0.75, 0.75, 0.2622], ["Si", 0.125, 0.375, 0.2185], ["Si", 0.375, 0.125, 0.2185], ["Si", 0.125, 0.875, 0.2185], ["Si", 0.375, 0.625, 0.2185], ["Si", 0.625, 0.375, 0.2185], ["Si", 0.875, 0.125, 0.2185], ["Si", 0.625, 0.875, 0.2185], ["Si", 0.875, 0.625, 0.2185], ["Si", 0.0, 0.25, 0.1748], ["Si", 0.25, 0.0, 0.1748], ["Si", 0.0, 0.75, 0.1748], ["Si", 0.25, 0.5, 0.1748], ["Si", 0.5, 0.25, 0.1748], ["Si", 0.75, 0.0, 0.1748], ["Si", 0.5, 0.75, 0.1748], ["Si", 0.75, 0.5, 0.1748], ["Si", 0.125, 0.125, 0.1311], ["Si", 0.375, 0.375, 0.1311], ["Si", 0.125, 0.625, 0.1311], ["Si", 0.375, 0.875, 0.1311], ["Si", 0.625, 0.125, 0.1311], ["Si", 0.875, 0.375, 0.1311], ["Si", 0.625, 0.625, 0.1311], ["Si", 0.875, 0.875, 0.1311], ["Si", 0.0068, 0.9971, 0.0881], ["Si", 0.2506, 0.2476, 0.086], ["Si", 0.0016, 0.5035, 0.0862], ["Si", 0.2543, 0.7443, 0.0872], ["Si", 0.5008, 0.002, 0.0857], ["Si", 0.7523, 0.2463, 0.0868], ["Si", 0.5054, 0.4964, 0.0856], ["Si", 0.7523, 0.7459, 0.0875], ["Si", 0.1314, 0.3811, 0.0428], ["Si", 0.3668, 0.1174, 0.0393], ["Si", 0.1287, 0.8681, 0.0447], ["Si", 0.3824, 0.6252, 0.0418], ["Si", 0.6305, 0.3677, 0.0408], ["Si", 0.8881, 0.1255, 0.0451], ["Si", 0.6385, 0.8791, 0.0444], ["Si", 0.8743, 0.6251, 0.0411], ["Si", 0.9941, 0.2681, 0.0005], ["Si", 0.2625, 0.962, 0.9946], ["Si", 0.9903, 0.7672, 0.9989], ["Si", 0.2776, 0.4811, 0.9974], ["Si", 0.482, 0.2585, 0.9985], ["Si", 0.7895, 0.9814, 0.0008], ["Si", 0.4924, 0.7765, 0.0031], ["Si", 0.7778, 0.4718, 0.9969], ["O", 0.766, 0.5254, 0.5342], ["Mg", 0.0032, 0.4785, 0.7215], ["O", 0.3331, 0.7614, 0.9078], ["O", 0.0677, 0.6062, 0.7685], ["Mg", 0.1312, 0.5489, 0.6159], ["O", 0.9075, 0.8921, 0.9833], ["Mg", 0.017, 0.0409, 0.9359], ["O", 0.213, 0.8007, 0.5811], ["O", 0.7199, 0.3992, 0.7531], ["Ti", 0.2449, 0.7852, 0.6425], ["O", 0.8837, 0.3654, 0.9895], ["Ti", 0.219, 0.9925, 0.7086], ["O", 0.0214, 0.202, 0.6359], ["O", 0.5115, 0.1002, 0.6405], ["O", 0.7885, 0.0209, 0.5436], ["O", 0.8774, 0.3775, 0.4597], ["Mg", 0.3828, 0.1175, 0.5093], ["O", 0.3245, 0.8486, 0.6928], ["O", 0.4622, 0.9608, 0.786], ["Mg", 0.8434, 0.6764, 0.5841], ["O", 0.9624, 0.8333, 0.8016], ["Mg", 0.6115, 0.6349, 0.5293], ["Ti", 0.0572, 0.3047, 0.8878], ["O", 0.8831, 0.6126, 0.7161], ["O", 0.6143, 0.9132, 0.6962], ["Mg", 0.0982, 0.6501, 0.5274], ["Mg", 0.3306, 0.4136, 0.5163], ["Mg", 0.9666, 0.1972, 0.695], ["O", 0.1282, 0.6934, 0.8654], ["Ti", 0.627, 0.4855, 0.6385], ["O", 0.2341, 0.5422, 0.5533], ["O", 0.2677, 0.4779, 0.8241], ["Ti", 0.986, 0.9741, 0.7579], ["Ti", 0.7599, 0.2293, 0.7433], ["O", 0.8211, 0.8042, 0.6403], ["Mg", 0.1158, 0.5867, 0.9195], ["O", 0.2674, 0.9411, 0.8514], ["Ti", 0.8989, 0.4447, 0.5342], ["O", 0.8156, 0.2931, 0.6735], ["O", 0.1044, 0.7058, 0.6534], ["O", 0.5603, 0.5715, 0.5959], ["Mg", 0.5962, 0.8707, 0.76], ["O", 0.0191, 0.5235, 0.49], ["O", 0.7183, 0.4499, 0.8505], ["O", 0.7537, 0.2256, 0.805], ["O", 0.5655, 0.5762, 0.789], ["Ti", 0.3603, 0.8538, 0.5616], ["O", 0.3857, 0.8768, 0.9893], ["O", 0.0885, 0.1005, 0.7269], ["Ti", 0.1422, 0.1068, 0.6142], ["Ti", 0.4476, 0.2443, 0.5984], ["Mg", 0.665, 0.1861, 0.6584], ["O", 0.1562, 0.906, 0.7557], ["O", 0.437, 0.7083, 0.5456], ["O", 0.9624, 0.0795, 0.8037], ["O", 0.7354, 0.5204, 0.9515], ["O", 0.7254, 0.7633, 0.7851], ["Ti", 0.1784, 0.6178, 0.8138], ["Mg", 0.074, 0.2216, 0.7833], ["O", 0.8127, 0.6993, 0.8719], ["Mg", 0.9441, 0.7267, 0.6747], ["O", 0.0082, 0.3235, 0.833], ["Ti", 0.9025, 0.8376, 0.8577], ["O", 0.3128, 0.6222, 0.6313], ["O", 0.9873, 0.9621, 0.4863], ["O", 0.2977, 0.2639, 0.4841], ["O", 0.0592, 0.0511, 0.5699], ["Mg", 0.8893, 0.1166, 0.5841], ["O", 0.1277, 0.1249, 0.4503], ["O", 0.9544, 0.318, 0.7471], ["O", 0.2345, 0.2916, 0.8807], ["O", 0.4716, 0.4021, 0.8677], ["O", 0.0565, 0.2116, 0.9575], ["O", 0.1914, 0.7596, 0.4885], ["Ti", 0.6126, 0.3102, 0.8489], ["O", 0.7257, 0.7676, 0.5476], ["O", 0.3156, 0.7016, 0.8031], ["O", 0.4978, 0.2193, 0.9482], ["O", 0.1644, 0.9685, 0.6521], ["O", 0.8477, 0.0785, 0.7267], ["O", 0.9522, 0.1564, 0.8889], ["O", 0.5233, 0.0367, 0.4797], ["Mg", 0.4384, 0.0225, 0.8452], ["O", 0.4752, 0.1945, 0.8303], ["Mg", 0.3702, 0.3584, 0.922], ["O", 0.9983, 0.4523, 0.9053], ["O", 0.6906, 0.2019, 0.8817], ["Ti", 0.9013, 0.3807, 0.6314], ["O", 0.1953, 0.9668, 0.9464], ["O", 0.7925, 0.9666, 0.8555], ["O", 0.2878, 0.1884, 0.6068], ["O", 0.0351, 0.4465, 0.659], ["O", 0.0558, 0.7061, 0.9584], ["O", 0.6271, 0.642, 0.4584], ["O", 0.7102, 0.2364, 0.4866], ["Mg", 0.858, 0.3955, 0.8024], ["Ti", 0.6959, 0.6398, 0.8251], ["Ti", 0.1967, 0.8547, 0.8928], ["O", 0.2512, 0.5, 0.9463], ["O", 0.7935, 0.5168, 0.6301], ["Ti", 0.8371, 0.8698, 0.5223], ["O", 0.5543, 0.7368, 0.9573], ["O", 0.4721, 0.4963, 0.4908], ["O", 0.0202, 0.9004, 0.8928], ["O", 0.9716, 0.7848, 0.5463], ["Ti", 0.8414, 0.1227, 0.8475], ["O", 0.3658, 0.0726, 0.7092], ["O", 0.8825, 0.3101, 0.5748], ["Mg", 0.4506, 0.1611, 0.7603], ["O", 0.2537, 0.2139, 0.7921], ["O", 0.5213, 0.9523, 0.8952], ["O", 0.789, 0.0571, 0.6396], ["O", 0.74, 0.0445, 0.9586], ["Ti", 0.5659, 0.4583, 0.7468], ["O", 0.5566, 0.6874, 0.8618], ["O", 0.7891, 0.8289, 0.4668], ["Mg", 0.8248, 0.5239, 0.8999], ["Mg", 0.6487, 0.1051, 0.5184], ["Mg", 0.4318, 0.5739, 0.833], ["Ti", 0.8998, 0.6938, 0.7655], ["Ti", 0.4647, 0.9681, 0.6683], ["O", 0.5594, 0.5175, 0.6914], ["O", 0.9843, 0.5395, 0.5752], ["O", 0.4111, 0.8834, 0.6183], ["Ti", 0.3845, 0.5739, 0.5817], ["O", 0.2966, 0.9789, 0.5323], ["O", 0.4017, 0.3968, 0.5759], ["O", 0.3833, 0.3726, 0.9892], ["O", 0.5851, 0.3246, 0.6289], ["O", 0.9079, 0.8562, 0.7196], ["Ti", 0.3313, 0.311, 0.828], ["O", 0.5041, 0.1691, 0.5526], ["O", 0.4544, 0.3543, 0.7698], ["O", 0.8502, 0.5755, 0.8023], ["Mg", 0.1114, 0.9138, 0.5301], ["Ti", 0.7835, 0.93, 0.6751], ["Mg", 0.3014, 0.8741, 0.7917], ["O", 0.6151, 0.1827, 0.7242], ["Ti", 0.4974, 0.7887, 0.9054], ["Mg", 0.6079, 0.093, 0.9242], ["O", 0.3739, 0.8745, 0.4492]]}, "structure_after_r2scan": {"lattice_angstrom": [[10.88, 0.0, 0.0], [0.0, 10.88, 0.0], [0.0, 0.0, 31.12]], "sites_fractional": [["Si", 0.0179, 0.0178, 0.44], ["Si", 0.228, 0.2247, 0.4371], ["Si", 0.9793, 0.4773, 0.4367], ["Si", 0.2583, 0.7797, 0.44], ["Si", 0.4782, 0.9743, 0.4334], ["Si", 0.7654, 0.2714, 0.4401], ["Si", 0.5181, 0.532, 0.4416], ["Si", 0.7233, 0.7371, 0.4314], ["Si", 0.1251, 0.3731, 0.3947], ["Si", 0.3712, 0.1225, 0.3926], ["Si", 0.1215, 0.8802, 0.3935], ["Si", 0.3667, 0.6278, 0.3981], ["Si", 0.6224, 0.382, 0.3976], ["Si", 0.8709, 0.1245, 0.3973], ["Si", 0.6172, 0.873, 0.3886], ["Si", 0.8727, 0.6229, 0.3942], ["Si", 0.997, 0.2466, 0.3508], ["Si", 0.2478, 0.9988, 0.3485], ["Si", 0.9996, 0.7497, 0.3506], ["Si", 0.2504, 0.5001, 0.3513], ["Si", 0.5007, 0.2524, 0.3516], ["Si", 0.7507, 0.0015, 0.3501], ["Si", 0.491, 0.7442, 0.3488], ["Si", 0.7479, 0.4982, 0.3499], ["Si", 0.125, 0.125, 0.3059], ["Si", 0.375, 0.375, 0.3059], ["Si", 0.125, 0.625, 0.3059], ["Si", 0.375, 0.875, 0.3059], ["Si", 0.625, 0.125, 0.3059], ["Si", 0.875, 0.375, 0.3059], ["Si", 0.625, 0.625, 0.3059], ["Si", 0.875, 0.875, 0.3059], ["Si", 0.0, 0.0, 0.2622], ["Si", 0.25, 0.25, 0.2622], ["Si", 0.0, 0.5, 0.2622], ["Si", 0.25, 0.75, 0.2622], ["Si", 0.5, 0.0, 0.2622], ["Si", 0.75, 0.25, 0.2622], ["Si", 0.5, 0.5, 0.2622], ["Si", 0.75, 0.75, 0.2622], ["Si", 0.125, 0.375, 0.2185], ["Si", 0.375, 0.125, 0.2185], ["Si", 0.125, 0.875, 0.2185], ["Si", 0.375, 0.625, 0.2185], ["Si", 0.625, 0.375, 0.2185], ["Si", 0.875, 0.125, 0.2185], ["Si", 0.625, 0.875, 0.2185], ["Si", 0.875, 0.625, 0.2185], ["Si", 0.0, 0.25, 0.1748], ["Si", 0.25, 0.0, 0.1748], ["Si", 0.0, 0.75, 0.1748], ["Si", 0.25, 0.5, 0.1748], ["Si", 0.5, 0.25, 0.1748], ["Si", 0.75, 0.0, 0.1748], ["Si", 0.5, 0.75, 0.1748], ["Si", 0.75, 0.5, 0.1748], ["Si", 0.125, 0.125, 0.1311], ["Si", 0.375, 0.375, 0.1311], ["Si", 0.125, 0.625, 0.1311], ["Si", 0.375, 0.875, 0.1311], ["Si", 0.625, 0.125, 0.1311], ["Si", 0.875, 0.375, 0.1311], ["Si", 0.625, 0.625, 0.1311], ["Si", 0.875, 0.875, 0.1311], ["Si", 0.0052, 0.999, 0.0881], ["Si", 0.2497, 0.2486, 0.0864], ["Si", 0.9998, 0.5051, 0.0864], ["Si", 0.2541, 0.7449, 0.0877], ["Si", 0.5002, 0.0021, 0.086], ["Si", 0.7519, 0.2474, 0.0867], ["Si", 0.5047, 0.4964, 0.0856], ["Si", 0.752, 0.7464, 0.0874], ["Si", 0.1297, 0.3819, 0.0436], ["Si", 0.3663, 0.1193, 0.04], ["Si", 0.1281, 0.8693, 0.0456], ["Si", 0.3813, 0.6266, 0.0418], ["Si", 0.6296, 0.3683, 0.0404], ["Si", 0.8871, 0.1275, 0.0443], ["Si", 0.6371, 0.8797, 0.0446], ["Si", 0.8735, 0.627, 0.0404], ["Si", 0.9921, 0.2741, 0.0002], ["Si", 0.2625, 0.9642, 0.9969], ["Si", 0.9908, 0.7718, 0.9995], ["Si", 0.2751, 0.482, 0.9989], ["Si", 0.4792, 0.2599, 0.9991], ["Si", 0.7865, 0.9831, 0.0014], ["Si", 0.4905, 0.7786, 0.0035], ["Si", 0.7747, 0.475, 0.9972], ["O", 0.7624, 0.5082, 0.5277], ["Mg", 0.9287, 0.4429, 0.7063], ["O", 0.3274, 0.7628, 0.9102], ["O", 0.0734, 0.6183, 0.7736], ["Mg", 0.1266, 0.5501, 0.6114], ["O", 0.9077, 0.8971, 0.9836], ["Mg", 0.0091, 0.0399, 0.9393], ["O", 0.2086, 0.8074, 0.579], ["O", 0.7221, 0.4031, 0.7535], ["Ti", 0.2334, 0.7893, 0.64], ["O", 0.8827, 0.3708, 0.9883], ["Ti", 0.2091, 0.9965, 0.7072], ["O", 0.0185, 0.2054, 0.6292], ["O", 0.511, 0.1093, 0.6392], ["O", 0.7807, 0.0055, 0.5446], ["O", 0.8782, 0.3718, 0.4546], ["Mg", 0.3836, 0.1186, 0.5069], ["O", 0.3122, 0.8561, 0.6907], ["O", 0.4372, 0.9811, 0.7858], ["Mg", 0.8419, 0.6356, 0.5713], ["O", 0.9484, 0.8366, 0.8013], ["Mg", 0.6023, 0.6221, 0.5257], ["Ti", 0.0476, 0.3057, 0.8904], ["O", 0.8892, 0.6126, 0.7136], ["O", 0.5966, 0.9262, 0.697], ["Mg", 0.0969, 0.6385, 0.5203], ["Mg", 0.3278, 0.415, 0.5148], ["Mg", 0.9374, 0.1727, 0.6851], ["O", 0.1286, 0.694, 0.8682], ["Ti", 0.6322, 0.4857, 0.6362], ["O", 0.2295, 0.5441, 0.5521], ["O", 0.2713, 0.4821, 0.8263], ["Ti", 0.9768, 0.9777, 0.7578], ["Ti", 0.7555, 0.2269, 0.7488], ["O", 0.7988, 0.8184, 0.6442], ["Mg", 0.1091, 0.5872, 0.9218], ["O", 0.2565, 0.9439, 0.8547], ["Ti", 0.8858, 0.4123, 0.5239], ["O", 0.8219, 0.3153, 0.6677], ["O", 0.0899, 0.7122, 0.6463], ["O", 0.556, 0.5682, 0.5945], ["Mg", 0.569, 0.893, 0.7594], ["O", 0.0178, 0.5106, 0.4865], ["O", 0.719, 0.4425, 0.8514], ["O", 0.7329, 0.2226, 0.8073], ["O", 0.5657, 0.5806, 0.7879], ["Ti", 0.3583, 0.8567, 0.5604], ["O", 0.3851, 0.8797, 0.9884], ["O", 0.0686, 0.0984, 0.7225], ["Ti", 0.1399, 0.1054, 0.6096], ["Ti", 0.448, 0.2446, 0.5956], ["Mg", 0.6649, 0.1991, 0.6588], ["O", 0.148, 0.9138, 0.7561], ["O", 0.4323, 0.7081, 0.5453], ["O", 0.9527, 0.0831, 0.8036], ["O", 0.7298, 0.5235, 0.9518], ["O", 0.6882, 0.8017, 0.7915], ["Ti", 0.1857, 0.6239, 0.8181], ["Mg", 0.0593, 0.2262, 0.7826], ["O", 0.8085, 0.7053, 0.8707], ["Mg", 0.9296, 0.7292, 0.6704], ["O", 0.9868, 0.3179, 0.8345], ["Ti", 0.8955, 0.8454, 0.8581], ["O", 0.3068, 0.629, 0.6301], ["O", 0.9841, 0.9544, 0.4851], ["O", 0.2949, 0.2647, 0.4828], ["O", 0.0547, 0.0389, 0.5678], ["Mg", 0.8844, 0.1043, 0.583], ["O", 0.1225, 0.125, 0.4514], ["O", 0.9309, 0.3052, 0.7465], ["O", 0.2243, 0.2936, 0.8812], ["O", 0.4674, 0.4074, 0.8701], ["O", 0.053, 0.2216, 0.9556], ["O", 0.1907, 0.7559, 0.4859], ["Ti", 0.6073, 0.3135, 0.8522], ["O", 0.7228, 0.7486, 0.5454], ["O", 0.3186, 0.7105, 0.8055], ["O", 0.4912, 0.219, 0.9485], ["O", 0.1549, 0.975, 0.6501], ["O", 0.8303, 0.0728, 0.7294], ["O", 0.9488, 0.1543, 0.8911], ["O", 0.5254, 0.038, 0.4776], ["Mg", 0.4238, 0.0271, 0.8476], ["O", 0.4597, 0.1986, 0.8346], ["Mg", 0.3637, 0.3603, 0.9234], ["O", 0.991, 0.456, 0.9044], ["O", 0.6865, 0.2037, 0.8842], ["Ti", 0.9118, 0.3809, 0.6193], ["O", 0.1912, 0.9712, 0.9488], ["O", 0.7888, 0.9753, 0.8578], ["O", 0.2882, 0.1814, 0.6011], ["O", 0.0331, 0.447, 0.6526], ["O", 0.0574, 0.7172, 0.9576], ["O", 0.6244, 0.6399, 0.4557], ["O", 0.7261, 0.236, 0.4877], ["Mg", 0.8468, 0.41, 0.8044], ["Ti", 0.6854, 0.6695, 0.8224], ["Ti", 0.1906, 0.8568, 0.8974], ["O", 0.2437, 0.499, 0.9477], ["O", 0.7954, 0.5225, 0.6232], ["Ti", 0.8315, 0.8557, 0.5222], ["O", 0.5524, 0.7397, 0.9572], ["O", 0.4723, 0.4974, 0.49], ["O", 0.0152, 0.9029, 0.8933], ["O", 0.968, 0.7615, 0.5425], ["Ti", 0.8374, 0.1309, 0.8496], ["O", 0.353, 0.0836, 0.7066], ["O", 0.869, 0.2893, 0.5676], ["Mg", 0.4371, 0.1681, 0.7597], ["O", 0.2413, 0.2264, 0.7908], ["O", 0.5143, 0.9544, 0.8951], ["O", 0.7988, 0.071, 0.6453], ["O", 0.7351, 0.0414, 0.9583], ["Ti", 0.5665, 0.4587, 0.747], ["O", 0.5498, 0.6905, 0.8629], ["O", 0.7813, 0.8278, 0.4667], ["Mg", 0.8143, 0.5307, 0.8994], ["Mg", 0.652, 0.1029, 0.5166], ["Mg", 0.4371, 0.5707, 0.834], ["Ti", 0.9254, 0.6903, 0.7632], ["Ti", 0.4539, 0.9791, 0.6666], ["O", 0.5655, 0.5084, 0.6903], ["O", 0.9773, 0.4983, 0.5699], ["O", 0.4068, 0.8912, 0.6167], ["Ti", 0.3809, 0.5755, 0.5814], ["O", 0.2973, 0.9779, 0.5292], ["O", 0.3962, 0.3973, 0.5747], ["O", 0.3826, 0.3759, 0.9896], ["O", 0.5887, 0.3279, 0.6239], ["O", 0.9056, 0.8559, 0.7194], ["Ti", 0.3232, 0.3113, 0.8296], ["O", 0.5063, 0.172, 0.5497], ["O", 0.4568, 0.3558, 0.7724], ["O", 0.8332, 0.5936, 0.7974], ["Mg", 0.1094, 0.9026, 0.5275], ["Ti", 0.7719, 0.9365, 0.6799], ["Mg", 0.2852, 0.8824, 0.7947], ["O", 0.6122, 0.1964, 0.7231], ["Ti", 0.4911, 0.7915, 0.9064], ["Mg", 0.6015, 0.092, 0.9254], ["O", 0.3771, 0.8704, 0.4485]]}, "definitions": "The barrier for holes is the channel's valence edge less the insulator's, and that for electrons is the insulator's conduction edge less the channel's. By our own rule, the glass's valence edge passes over one filled level for every 20 anions, which in oxides usually puts it 0.2 to 0.7 eV under the highest, and with nitrogen can put it further. Its conduction edge passes over up to as many empty levels that are spread over fewer than ten atoms.", "run_times": ["r²SCAN and HSE06 on the channel's crystal in our DFT code (8 atoms): 26 s on 16 vCPUs (Intel Xeon).", "melt, quench and vibrations of the glass with PET-MAD, 6 runs (115 atoms): 2,374 to 3,459 s each on 4 vCPUs (AMD EPYC).", "r²SCAN relaxation of the glass in our DFT code, 6 runs (115 atoms): 113 to 442 s each on 16 vCPUs (AMD EPYC, Intel Xeon).", "levels of the glass in our DFT code, once with HSE06 and twice with dielectric-dependent PBE0, 6 runs (115 atoms): 313 to 863 s each on 16 vCPUs (AMD EPYC, Intel Xeon).", "melt and quench of the insulator on the channel with PET-MAD, 10 runs (229 atoms): 734 to 1,355 s each on 16 vCPUs (AMD EPYC, Intel Xeon).", "r²SCAN relaxation of the stack in our DFT code, 10 runs (229 atoms): 130 to 315 s each on 16 vCPUs (AMD EPYC, Intel Xeon)."]}